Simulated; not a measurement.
{"formula": "Cs2NaSnSb2", "space_group": "Ibam", "property": "orbital make-up of the electronic states", "method": {"name": "r²SCAN+rVV10, with Löwdin's projections of the states", "program": "our DFT code", "known_error": "In our tests on 61 crystals, our DFT code and VASP agreed within 0.05 eV on a centre and 1 point on a share nine times in ten, but another choice of orbitals often changes a share by 10 to 60% of itself, and typically moves a centre by 0.1 eV, or by 0.3 for an early metal's d and 0.7 for a metal's p."}, "notes": ["Our DFT code projects the states on free atoms' orbitals, made orthogonal by Löwdin's method, and our own script averages over energy, so counts and shares are approximate.", "A shell's centre is the mean energy of the middle 80% of its filled states, over all its element's atoms, and its marks are the means around their 10% and 90% points. Its count includes its share of the bonds, so a formally empty shell has one too.", "Energies are from the Fermi level, and states are counted down to −17 eV. A shell may have gaps between its marks, so its centre is a mean and needn't be a level. Weight in a distant band can pull a mark far out, and the centre too.", "Densities of states are of both spins, and are converged to about 5%, except beside narrow peaks and in dips. Those at the Fermi level are averaged over about 0.1 eV, so beside a steep edge they take in its tail.", "The empty d shell of Cs isn't projected on, though those of Ca, Sr and Ba are. So the other atoms' figures take in part of that weight, and can read up to about a fifth higher than they would beside one of those three.", "The rest of the states lies in shells that aren't named, such as most elements' outer s, or in no orbital, as between the atoms. Most metals' empty p shells aren't projected on, so their neighbours' counts and shares take in part of that weight.", "These states are calculated without spin–orbit coupling, which would split Cs 5p, Sb 5p and Sn 5p."], "values": {"filled_shells": {"Cs 5p": {"electrons_per_atom": 6.0, "centre_eV": -10.23, "lower_mark_eV": -10.6, "upper_mark_eV": -9.8}, "Sn 5s": {"electrons_per_atom": 1.7, "centre_eV": -7.12, "lower_mark_eV": -10.7, "upper_mark_eV": -1.6}, "Sn 5p": {"electrons_per_atom": 2.3, "centre_eV": null, "lower_mark_eV": null, "upper_mark_eV": -2.1}, "Sb 5s": {"electrons_per_atom": 1.7, "centre_eV": -8.95, "lower_mark_eV": -10.7, "upper_mark_eV": -5.9}, "Sb 5p": {"electrons_per_atom": 4.1, "centre_eV": -2.05, "lower_mark_eV": -4.5, "upper_mark_eV": -0.9}}, "states_at_the_fermi_level_per_eV_per_atom": 0.23, "mean_states_per_eV_per_atom_in_ranges_from_the_fermi_level": {"−1.5 to 0 eV": 0.39, "−0.3 to 0 eV": 0.46, "0 to 0.3 eV": 0.2, "0 to 1.5 eV": 0.33}, "shares_at_the_fermi_level_percent": {"Sb 5p": 55, "Sn 5s": 22, "Sn 5p": 5, "Sb 5s": 1, "the rest": 17}, "states_at_the_fermi_level_per_eV_per_atom_of_its_element": {"Sn 5s": 0.3, "Sn 5p": 0.067, "Sb 5s": 0.004, "Sb 5p": 0.39}}, "structure": {"cell": {"a": 7.444, "b": 17.083, "c": 7.449}, "sites": [["Cs", "8j", 0.2353, 0.1723, 0], ["Na", "4a", 0, 0, 0.25], ["Sn", "4b", 0.5, 0, 0.25], ["Sb", "8j", 0.2281, 0.405, 0]], "relaxed_in": "r²SCAN+rVV10", "starting_structure": "a calculated one from the Open Quantum Materials Database"}, "ground_state": {"method": "r²SCAN+rVV10", "program": "our DFT code", "energy_above_hull_meV_per_atom": 0, "magnetic_order": "none"}, "notes_on_the_results": {"notes": ["Part of Sn 5p lies far down, among the s bands, which pull its lower mark down to −9.5 eV, and can pull its centre too, which comes out at −3.73 eV, so neither is given as a value.", "Within 1.5 eV of the Fermi level the density of states, per eV and atom and averaged over about 0.1 eV, is highest (0.92) at −1.15 eV. It stays above half of that from −1.78 to −1.02 eV, which reaches beyond those 1.5 eV. Unaveraged, it is under 0.002, as in a gap or a very light band, from about −0.88 to −0.43 eV."]}, "run_times": {"this_property": ["Our DFT code, r²SCAN+rVV10 single point with density of states (12 atoms, 5×5×5 k-mesh, 10×10×10 k-mesh for the density of states): 80 s on 16 vCPUs (Intel Xeon)."]}}